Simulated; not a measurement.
{"formula": "Ca3(BO3)P", "space_group": "P6_3/mmc", "property": "elastic stiffness", "method": {"name": "r²SCAN, from the stresses under strains of about 1% with the atoms relaxed, at 0 K", "program": "dft", "known_error": "In our tests of r²SCAN on semiconductors and insulators without moments, the bulk modulus was typically 6% from the measured one (167 crystals), and the shear modulus 4%, mostly too high (57)."}, "notes": ["The constants are the independent ones, in Voigt's notation, with x along a and y in the plane of a and b.", "The first three moduli are a polycrystal's, as Hill's means of Reuss's and Voigt's bounds, and they give the sound speeds and the Debye temperature. The hydrostatic bulk modulus is a single crystal's, in the limit of zero pressure. The minimum conductivity is Cahill's estimate of what vibrations alone would carry in the same solid fully disordered, at high temperature, and isn't the crystal's.", "An elastically stable crystal can still have unstable vibrations.", "The remaining notes are on the crystal's structure and ground state.", "The gap in r²SCAN is typically 20 to 30% too narrow, by our tests."], "values": {"bulk_modulus_GPa": 71.8, "shear_modulus_GPa": 48.8, "young_modulus_GPa": 119, "poisson_ratio": 0.22, "elastically_stable": true, "elastic_constants_GPa": {"C11": 171, "C12": 45.6, "C13": 32.4, "C33": 105, "C44": 38.4}, "density_g_per_cm3": 2.66, "hydrostatic_bulk_modulus_GPa": 69.4, "bulk_modulus_bounds_GPa": [69.4, 74.1], "shear_modulus_bounds_GPa": [47.3, 50.3], "universal_anisotropy_index": 0.38, "bulk_over_shear_modulus": 1.47, "young_moduli_along_x_y_z_GPa": [153, 153, 95.0], "linear_compressibilities_along_x_y_z_per_TPa": [3.52, 3.52, 7.38], "longitudinal_sound_speed_km_per_s": 7.17, "transverse_sound_speed_km_per_s": 4.28, "mean_sound_speed_km_per_s": 4.74, "debye_temperature_K": 556, "minimum_lattice_thermal_conductivity_W_per_m_K": 1.4}, "structure": {"cell": {"a": 5.052, "c": 11.87}, "sites": [["Ca", "2b", 0, 0, 0.25], ["Ca", "4f", "1/3", "2/3", 0.6029], ["B", "2c", "1/3", "2/3", 0.25], ["P", "2a", 0, 0, 0], ["O", "6h", 0.4895, 0.979, 0.25]], "relaxed_in": "r²SCAN", "starting_structure": "a calculated one, made by putting other elements into a structure from the Materials Project or the Crystallography Open Database and relaxing it with the learned potential PET-OMat"}, "ground_state": {"method": "r²SCAN", "program": "dft", "energy_above_hull_meV_per_atom": 0, "magnetic_order": "none"}, "run_times": {"this_property": ["r²SCAN relaxation in a fixed cell for the elastic constants, 5 runs (16 atoms, 108 k-points): from 6 s (4 steps) to 16 s (5 steps) on 16 vCPUs (AMD EPYC), summing to 49 s."]}}